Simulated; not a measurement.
{"formula": "Ni2VGa", "space_group": "Fm-3m", "property": "relaxed structure and ground state", "method": {"name": "MS2", "program": "VASP 6.6.1", "in_general": "The crystal is relaxed with density functional theory in VASP, a plane-wave PAW code, using MS2, a meta-GGA functional, with spin. DFT starts from a learned potential's guess (PET-MAD or PET-OMat) where that lies near the starting structure, and from the starting structure too where the guess goes far. A few collinear magnetic orders are tried wherever a moment survives, and the relaxation keeps the starting symmetry unless such an order lowers it. All this is at 0 K, for perfectly ordered crystals, without zero-point energy, spin–orbit coupling, a Hubbard U or long-range dispersion forces. VASP gives the energies, forces and stresses, and our own optimiser moves the atoms and the cell, with the stress corrected for the finite cutoff. In our tests, runs on one structure settled in states up to 0.17 eV per atom apart, and volumes were up to 8% too small."}, "structure": {"cell": {"a": 5.731}, "sites": [["Ni", "8c", 0.25, 0.25, 0.25], ["V", "4a", 0, 0, 0], ["Ga", "4b", 0.5, 0.5, 0.5]], "relaxed_in": "MS2", "starting_structure": "a measured one from the Crystallography Open Database", "before_relaxation": {"space_group": "Fm-3m", "cell": {"a": 5.806}, "sites": [["Ni", "8c", 0.25, 0.25, 0.25], ["V", "4a", 0, 0, 0], ["Ga", "4b", 0.5, 0.5, 0.5]]}}, "values": {"volume_Å3_per_atom": 11.77, "density_g_per_cm3": 8.4, "formation_energy_eV_per_atom": -0.318, "band_gap_eV": 0.0, "magnetic_order": "none"}, "measured": ["Measured at an unlisted temperature: a = 5.806 Å (Dopovidi Akademii Nauk Ukrains'koi RSR, page 1329, 1962; COD 1522462). The relaxed volume is 3.8% smaller."], "notes_on_the_results": {"notes": ["Relaxed Ni₂VGa: space group Fm-3m, 4 atoms in the primitive cell, 11.77 Å³ per atom, 8.40 g/cm³", "Neighbours: Ni has 4 V at 2.48 Å, 4 Ga at 2.48 Å and 6 Ni at 2.87 Å. V has 8 Ni at 2.48 Å and 6 Ga at 2.87 Å. Ga has 8 Ni at 2.48 Å and 6 V at 2.87 Å.", "Formation energy: −0.318 eV per atom, from ferromagnetic fcc Ni (space group Fm-3m), bcc V (space group Im-3m) and α-Ga (space group Cmce).", "Magnetism: no moments.", "This is the lowest state found from six collinear starts. On the structure relaxed from parallel spins, rougher runs with fewer k-points give the states these energies in meV per V, by the share of V–V pairs that are opposed: 2/3 at 4.05 Å (0.2 μB on V), −2.0; no moments, 0. With each relaxed and with the full k-points, the lowest of them loses its moments.", "Band gap (MS2): none, so it is a metal. The density of states at the Fermi level, averaged over about 0.1 eV, is 0.66 per eV per atom."]}, "run_times": {"this_calculation": ["VASP, MS2 single point, 8 runs (light settings): from 77 s (4 atoms, 8×8×8 k-mesh) to 88 min (16 atoms, 128 k-points, spin-polarised) on 4 vCPUs (AMD EPYC), summing to 2.8 h.", "The learned potential PET-OMat, finite-difference Hessian to precondition DFT's relaxation, 6 runs: from 8 s (4 atoms) to 18 s (8 atoms) on 4 vCPUs, summing to 78 s.", "VASP, MS2 relaxation (4 atoms, 432 k-points, 3 steps): 4.6 min on 4 vCPUs (AMD EPYC).", "VASP, MS2 relaxation, 5 runs (3 steps): from 4.1 min (4 atoms, 13×13×13 k-mesh) to 27 min (8 atoms, 216 k-points, spin-polarised) on 16 vCPUs (AMD EPYC), summing to 76 min.", "VASP, MS2 single point with band energies (4 atoms, 1,024 k-points, bands at 96 k-points): 5.3 min on 4 vCPUs (AMD EPYC).", "Together these used 32 vCPU-hours."]}}